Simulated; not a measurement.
{"film": "amorphous In–Ga–Zn oxide (In:Ga:Zn = 1:4:1)", "defect": "one H in an oxygen vacancy", "series": "Single H atoms in oxygen vacancies in amorphous In–Ga–Zn oxide (In:Ga:Zn = 1:4:1), from site to site", "method": "Plane-wave PAW DFT in our DFT code, at the one k-point (¼, ¼, ¼) and at the film's own fixed lattice. r²SCAN found the structures, with the middle of a smooth cutoff at 330 eV in the searches and then at 540 eV. HSE06, DD-PBE0 and HISS are single points at those structures, at 510 eV. DD-PBE0 has 1/ε∞ = 0.294 of exact exchange, by the film's calculated ε∞, and HISS is a double range-separated hybrid. An even number of electrons was relaxed without spin, and then tested for a lower magnetic state in r²SCAN, but in the hybrids only at saddles with a narrow gap. \"HSE06, relaxed\" is no single point, but has each structure converged again in HSE06. At each charge DFT relaxed starting structures about the site, and for a full shell that stayed there a learned potential proposed more. The lowest form at the site was taken, which needn't be the lowest in the cell. Where hops were searched, it then settled, step by step, into any lower minimum that it reaches with its electrons kept, either over less than 0.2 eV or, if that minimum is no hop away, by a way no higher than its lowest hop. Values are for the settled form unless they say otherwise. Only forms with the H on metal were searched, and a hydroxyl beside trapped electrons may lie lower. Further electrons count as the defect's if a metal within 4.2 Å of the H has a good share of them, so their trap may be a new bond beside it. Some starts at −1 moved metals or an O by 1 to 3 Å to make room for one, and how fast such a form arises is unknown. The learned potential followed up only the first round of those starts, and only where that gave a new or lower form. A formation energy has the Fermi level at the conduction edge, counts O from ½O₂ and H from ½H₂ at rest, and has Kumagai and Oba's correction for a charge's images. A level (q/q′) is the Fermi level at which those charges tie. Levels are counted from the same method's conduction edge in the perfect cell, with its atoms at rest, so a negative one is in the gap and a positive one in the band. That edge is at Γ, from a 2×2×2 mesh. Electrons that spread over more than a quarter of the atoms are the band's, and give no value. Atoms' shares and charges, lengths and harmonic wavenumbers are r²SCAN's. A free energy adds the ideal gas and three modes for each atom that comes or goes, and no other change in the film's vibrations or edges. To see whether the glass itself had relaxed, each full shell's form was undone, with any missing O put back in the best of up to 25 holes. A form one hop away wasn't, and may include such a gain. It's the end of one of the lowest few hops, and others may end lower. In, Ga and Zn count as bonded to O within 2.65, 2.35 and 2.5 Å, and to H within 2.45, 2.2 and 2.25. A bond to O is broken or made if it passes that by 0.15 Å on both sides. Coordinates are in Å from the O, the vacant site, the H or the middle of two H.", "film's_making": "The film is modelled by 8 cubic, periodic and stoichiometric cells of 174 atoms, with no surface and no hydrogen of their own. A learned potential cooled each from a melt, at 10 K/ps from 1,900 to 700 K, at no pressure. r²SCAN relaxed the cells to zero pressure, though a cube keeps a shear stress of about 1 GPa, and aged them: it put a vacancy (neutral, and +2) or a proton at each O, or a hydride beside each metal atom, relaxed, undid that and relaxed again, and kept any form that was over 0.04 eV lower with no O–O or metal–metal bond. A wider search can still find lower ones. A sputtered or ALD film isn't made so, and its structure may differ.", "known_errors": "At 34 sites r²SCAN's search was repeated with twice the effort and another seed. Of their 60 forms, 49 kept their energy within 0.05 eV. Seven came out lower, by up to 0.4 eV (about 30% of r²SCAN's gap), and four higher, by up to 0.75. Forms in five compositions were relaxed again in cells eight times as large, in r²SCAN at the lower cutoff and with no new search. Some bare vacancies then gave their electrons to the band, and fell by 0.4 to 1.5 eV (30% of r²SCAN's gap or more), so the small cell can hold forms that a film wouldn't. They were all three neutral ones whose filled level lay within 0.3 eV of the conduction edge, three of 13 from there to 0.7, and seven of nine at +1 within 0.6, but none of 13 deeper forms. With electrons kept at the defect, 39 levels moved by 0.05 eV (root mean square; 4% of that gap), and 81 formation energies by 0.06, but 20 others, in which more than five atoms move over 0.5 Å, by 0.18 (15%). At the same structures, 16 r²SCAN levels differed in VASP by 0.04 eV, and 40 formation energies by 0.07 (root mean squares; 3 and 5% of the gap). From each method's conduction edge, 29 levels lay on average 0.57 eV higher in r²SCAN than in the RPA with G₀W₀'s edge, and 0.40 higher in HSE06 (19 and 14% of G₀W₀'s gap). DD-PBE0's and HISS's differed from the RPA's by 2 and 5% of it (root mean squares), though their gaps are 17% wider. Those tests were made before starts that rearrange the film were added at −1. With about twice the starts, that form's energy then stayed within 0.05 eV at 11 of 16 sites, fell at two, by up to 0.7 eV (about half of r²SCAN's gap), and rose at three, by up to 0.5. In cells eight times as large, 20 forms with two electrons trapped beside one H were relaxed again too. Five of the nine whose filled level lay over r²SCAN's conduction edge or within 0.3 eV of it gave them to the band, but none of 11 deeper ones. With their electrons kept, their levels moved by 0.05 eV (root mean square; 3% of r²SCAN's gap). ", "lab_check": "We found no measured thermodynamic level or formation energy of this defect in an amorphous film, so those and their trends with composition are unchecked. In crystalline ZnO, r²SCAN makes H on an O site a shallow donor, as is observed. Five of hydrogen's harmonic wavenumbers in crystalline ZnO and In₂O₃ were 5.3% from measured ones in r²SCAN (root mean square, with the stretches' anharmonicity taken out), which just misses our bar of 5%. This defect's two were 8% low and 5% high. HSE06's gap of amorphous InGaZnO₄ is 21% under measured ones, and DD-PBE0's and HISS's are 8 to 9% over.", "cell": {"atoms": "In12 Ga48 Zn12 O102", "side_Å": 12.89, "film's_density_g/cm³": 5.53}, "site": "cell 7, site 89 (Ga2), an O that was chosen at random, apart from its cell's others", "that_O_in_the_perfect_film": {"its_metals_(and_how_many_O_each_has)": "Ga at 1.85 Å (5 O), Ga at 1.88 Å (5 O)", "Bader_charge_e": -1.32, "electron's_potential_energy_over_the_mean_at_O_eV": 0.58, "atoms_within_3.5_Å_xyz": "O 0.00 0.00 0.00; Ga -0.99 1.25 0.93; Ga 0.01 -1.58 1.03; Zn 0.53 -1.89 -1.87; O 1.81 -1.06 1.75; Ga 1.39 1.20 -2.06; O 0.56 1.92 2.03; O -2.80 0.48 0.31; O -1.87 -2.15 0.55; Zn -2.60 -0.98 -1.12; O 0.64 -0.27 -2.93; O 0.50 -2.97 -0.21; Ga 3.04 -0.26 0.58; O 2.92 -0.10 -1.22; O -1.51 2.86 0.11; O -1.80 1.04 2.69; O -0.69 -1.80 2.81; O 2.01 2.60 -1.06; O -2.39 0.57 -2.44; O -1.46 -2.36 -2.09"}, "cell's_gap_eV": {"r²SCAN": 1.79, "HSE06": 2.99, "DD-PBE0": 4.14, "HISS": 3.94, "HSE06, relaxed": 3.04}, "calculated_static_permittivity_in_the_correction": 11.9, "charges": [{"charge": "+1", "starting_structures": "27", "hydrogen_is": "H on metal", "hydrogen": [{"nearest_O_Å": 2.68, "its_metals": "Ga at 1.60 Å (4 O)", "Bader_charge_e": -0.45}], "from_the_chosen_site_Å": 0.24, "film's_change": {"furthest_move": "O by 0.60 Å", "move_over_0.5_Å": "1 O and 1 Ga", "bonds_broken": "1 In–O", "bonds_made": "1 Ga–O"}, "atoms_within_3.5_Å_xyz": "H 0.00 0.00 0.00; Ga -0.87 1.04 0.86; Ga 0.25 -2.23 1.23; O -2.66 0.24 0.22; O 0.69 1.73 1.94; O 1.88 -1.22 1.60; O -1.56 -2.36 0.57; Zn 0.73 -2.07 -1.96; Ga 1.50 1.17 -2.29; O -1.41 2.67 0.07; Zn -2.50 -1.15 -1.25; O 0.75 -0.39 -2.95; O -1.67 0.82 2.60; Ga 3.20 -0.42 0.49; O 0.70 -3.20 -0.38; O 3.06 -0.28 -1.30; O -2.25 0.42 -2.50; O 2.15 2.43 -1.15", "H's_wavenumbers_cm⁻¹": [1701, 783, 545], "formation_energy_eV": {"r²SCAN": 3.38, "HSE06": 3.41, "DD-PBE0": 3.91, "HISS": 3.96, "HSE06, relaxed": 3.43}, "of_which_the_images'_correction_in_r²SCAN_eV": 0.11, "to_add_for_a_free_energy_eV": {"for its O, against 0.2 bar of O₂": {"100 °C": -0.39}, "for its H, against 0.05 bar of H₂": {"100 °C": 0.3}, "note": "Those two gases can't be in equilibrium together. In H₂, water sets a far lower potential for O, which wasn't calculated."}}, {"charge": "0", "starting_structures": "12, of which 6 gave electrons to the conduction band", "hydrogen_is": "H on metal", "hydrogen": [{"nearest_O_Å": 2.362, "its_metals": "Ga at 1.67 Å (5 O), Ga at 1.69 Å (5 O)", "Bader_charge_e": -0.47}], "trapped_electrons": {"of_the_highest_filled_level": "Zn with 3 O has 23% (and gains 0.27 e), In with 5 O has 21% (and gains 0.33 e)", "closest_of_those_metals": "Zn–In at 3.06 Å, against 3.57 in the perfect film"}, "from_the_chosen_site_Å": 0.75, "film's_change": {"furthest_move": "O by 1.76 Å", "move_over_0.5_Å": "2 O", "bonds_broken": "3 Ga–O and 1 Zn–O", "bonds_made": "1 Ga–O"}, "trapped_electrons'_Kohn–Sham_level_eV": {"r²SCAN": -0.29, "HSE06": -0.84, "DD-PBE0": -1.84, "HISS": -1.38}, "formation_energy_eV": {"r²SCAN": 4.31, "HSE06": 4.23, "DD-PBE0": 4.29, "HISS": 4.5}}, {"charge": "−1", "starting_structures": "118, of which 48 gave electrons to the conduction band, 8 trapped their charge elsewhere in the film and 4 went to another place or bonding", "hydrogen_is": "H on metal", "hydrogen": [{"nearest_O_Å": 2.335, "its_metals": "Ga at 1.63 Å (5 O), Ga at 1.69 Å (5 O)", "Bader_charge_e": -0.48}], "trapped_electrons": {"of_the_highest_filled_level": "Zn with 3 O has 25% (and gains 0.50 e), In with 5 O has 20% (and gains 0.60 e)", "closest_of_those_metals": "Zn–In at 2.62 Å, against 3.57 in the perfect film"}, "from_the_chosen_site_Å": 0.9, "film's_change": {"furthest_move": "O by 1.91 Å", "move_over_0.5_Å": "1 O and 1 Zn", "bonds_broken": "3 Ga–O and 1 Zn–O", "bonds_made": "1 Ga–O"}, "atoms_within_3.5_Å_xyz": "H 0.00 0.00 0.00; Ga 0.37 -1.51 0.48; Ga -0.42 1.64 0.03; O 0.98 1.70 -1.27; O -1.49 -1.94 -0.12; O 2.17 -0.75 0.95; O -2.36 0.77 -0.55; O -1.46 1.35 1.86; O -0.38 -1.59 2.24; O 0.96 2.35 1.24; O 0.87 -2.65 -1.01; Zn -2.27 -0.64 -1.96; Ga -0.80 0.02 2.99; Zn 0.97 -1.62 -2.67; Ga 3.40 0.06 -0.22", "H's_wavenumbers_cm⁻¹": [2002, 841, 645], "trapped_electrons'_Kohn–Sham_level_eV": {"r²SCAN": -0.18, "HSE06": -0.75, "DD-PBE0": -1.72, "HISS": -1.23, "HSE06, relaxed": -0.82}, "formation_energy_eV": {"r²SCAN": 4.45, "HSE06": 4.12, "DD-PBE0": 3.71, "HISS": 4.04, "HSE06, relaxed": 4.09}, "of_which_the_images'_correction_in_r²SCAN_eV": 0.12, "to_add_for_a_free_energy_eV": {"for its O, against 0.2 bar of O₂": {"100 °C": -0.39}, "for its H, against 0.05 bar of H₂": {"100 °C": 0.33}, "note": "Those two gases can't be in equilibrium together. In H₂, water sets a far lower potential for O, which wasn't calculated."}}], "level_(+1/−1)_from_the_conduction_edge_eV": {"r²SCAN": 0.54, "HSE06": 0.35, "DD-PBE0": -0.1, "HISS": 0.04, "HSE06, relaxed": 0.33}, "stable_charge_at_the_conduction_edge,_before_any_hop": {"r²SCAN": "+1", "HSE06": "+1", "DD-PBE0": "−1", "HISS": "+1", "HSE06, relaxed": "+1"}, "those_methods_agree_on_it": false, "formation_energy_of_this_site's_vacancy_with_no_H,_before_any_settling_elsewhere,_by_charge_eV": {"+2": {"r²SCAN": 4.36, "HSE06": 4.54, "DD-PBE0": 5.53, "HISS": 5.51, "HSE06, relaxed": 4.57}, "0": {"r²SCAN": 3.94, "HSE06": 3.72, "DD-PBE0": 3.78, "HISS": 4.02, "HSE06, relaxed": 3.71}}, "energy_of_filling_it_from_H₂,_for_each_H,_with_electrons_at_the_conduction_edge_eV": {"from charge 0 to +1": {"r²SCAN": -0.56, "HSE06": -0.3, "DD-PBE0": 0.13, "HISS": -0.07, "HSE06, relaxed": -0.28}, "from charge +2 to +1": {"r²SCAN": -0.98, "HSE06": -1.13, "DD-PBE0": -1.62, "HISS": -1.55, "HSE06, relaxed": -1.14}}, "notes": ["At charge 0, in r²SCAN, the highest filled level lies over the conduction edge or within 0.6 eV of it, so in a larger cell the band may take its electrons.", "At charge 0, relaxing in HSE06 led to another structure, with a move of 0.6 Å, so that has no value.", "At charge −1, in r²SCAN, the highest filled level lies over the conduction edge or within 0.3 eV of it, so in a larger cell the band may take its electrons."], "note_on_the_runs": "A run of rough relaxations has up to four, with the time of all and the steps of the longest.", "run_times": ["rough r²SCAN relaxations of a search, in our DFT code, 13 runs (174 atoms): 51 to 350 s each on 8 vCPUs (AMD EPYC).", "relaxations with a learned potential, and not DFT, 2 runs (174 atoms): 6 to 8 s each on one shared H100.", "rough r²SCAN relaxations of a search, in our DFT code, 56 runs (174 atoms): 81 to 2,689 s each on 4 vCPUs (AMD EPYC, AMD EPYC 9755, Intel Xeon).", "r²SCAN relaxation and single point, in our DFT code, 5 runs (174 atoms): 212 to 754 s each on 8 vCPUs (AMD EPYC, AMD EPYC 9755, Intel Xeon).", "single points in HSE06, DD-PBE0, HISS, with the search for lower states, in our DFT code, 4 runs (174 atoms): 41 to 129 s each on one H100.", "HSE06 relaxation and single point, in our DFT code, 4 runs (174 atoms): 24 to 67 s each on one H100.", "r²SCAN force constants by finite differences, in our DFT code, 3 runs (174 atoms): 170 to 308 s each on 8 vCPUs (AMD EPYC, AMD EPYC 9755).", "the molecule O₂ in each method, in our DFT code (2 atoms): 68 s on one H200.", "the molecule H₂ in each method, in our DFT code (2 atoms): 68 s on one H200.", "rough r²SCAN relaxations of a search, in our DFT code (174 atoms): 8 s on one H200.", "r²SCAN relaxation and single point, in our DFT code (174 atoms): 13 s on one H200.", "single points in HSE06, DD-PBE0, HISS, with the search for lower states, in our DFT code (174 atoms): 37 s on one H200.", "HSE06 relaxation and single point, in our DFT code (174 atoms): 23 s on one H200.", "single points in r²SCAN, HSE06, DD-PBE0, HISS, with the search for lower states, in our DFT code (174 atoms): 114 s on one H200.", "single points in HSE06, with the search for lower states, in our DFT code (174 atoms): 35 s on one H200."]}